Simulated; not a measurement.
{"formula": "In2GaSe4", "space_group": "I-42m", "property": "orbital make-up of the electronic states", "method": {"name": "r²SCAN+rVV10, with Löwdin's projections of the states", "program": "our DFT code", "known_error": "In our tests on 61 crystals, our DFT code and VASP agreed within 0.05 eV on a centre and 1 point on a share nine times in ten, but another choice of orbitals often changes a share by 10 to 60% of itself, and typically moves a centre by 0.1 eV, or by 0.3 for an early metal's d and 0.7 for a metal's p."}, "notes": ["Our DFT code projects the states on free atoms' orbitals, made orthogonal by Löwdin's method, and our own script averages over energy, so counts and shares are approximate.", "A shell's centre is the mean energy of the middle 80% of its filled states, over all its element's atoms, and its marks are the means around their 10% and 90% points. Its count includes its share of the bonds, so a formally empty shell has one too.", "Energies are from the Fermi level, and states are counted down to −17 eV. A shell may have gaps between its marks, so its centre is a mean and needn't be a level. Weight in a distant band can pull a mark far out, and the centre too.", "Densities of states are of both spins, and are converged to about 5%, except beside narrow peaks and in dips. Those at the Fermi level are averaged over about 0.1 eV, so beside a steep edge they take in its tail.", "The rest of the states lies in shells that aren't named, such as most elements' outer s, or in no orbital, as between the atoms.", "These states are calculated without spin–orbit coupling, which would split In 5p and Se 4p."], "values": {"filled_shells": {"In 5s": {"electrons_per_atom": 1.2, "centre_eV": -6.17, "lower_mark_eV": -11.0, "upper_mark_eV": -0.8}, "In 5p": {"electrons_per_atom": 1.5, "centre_eV": null, "lower_mark_eV": null, "upper_mark_eV": -2.6}, "Ga 4s": {"electrons_per_atom": 1.0, "centre_eV": -8.81, "lower_mark_eV": -14.9, "upper_mark_eV": -6.6}, "Ga 4p": {"electrons_per_atom": 1.7, "centre_eV": null, "lower_mark_eV": null, "upper_mark_eV": -3.4}, "Se 4p": {"electrons_per_atom": 4.5, "centre_eV": -4.11, "lower_mark_eV": -7.1, "upper_mark_eV": -2.7}}, "states_at_the_fermi_level_per_eV_per_atom": 0.33, "mean_states_per_eV_per_atom_in_ranges_from_the_fermi_level": {"−1.5 to 0 eV": 0.095, "−0.3 to 0 eV": 0.26, "0 to 0.3 eV": 0.33, "0 to 1.5 eV": 0.42}, "shares_at_the_fermi_level_percent": {"In 5s": 38, "Se 4p": 35, "In 5p": 15, "Ga 4p": 2, "the rest": 11}, "states_at_the_fermi_level_per_eV_per_atom_of_its_element": {"In 5s": 0.43, "In 5p": 0.17, "Ga 4s": 0.007, "Ga 4p": 0.038, "Se 4p": 0.2}}, "structure": {"cell": {"a": 6.488, "c": 9.48}, "sites": [["In", "4d", 0, 0.5, 0.25], ["Ga", "2a", 0, 0, 0], ["Se", "8i", 0.2404, 0.2404, 0.1032]], "relaxed_in": "r²SCAN+rVV10", "starting_structure": "a calculated one from the Alexandria database"}, "ground_state": {"method": "r²SCAN+rVV10", "program": "our DFT code", "energy_above_hull_meV_per_atom": 107, "magnetic_order": "none"}, "notes_on_the_results": {"notes": ["Part of In 5p lies far down, among the s bands, which pull its lower mark down to −14.5 eV, and can pull its centre too, which comes out at −6.30 eV, so neither is given as a value.", "Part of Ga 4p lies far down, among the s bands, which pull its lower mark down to −14.4 eV, and can pull its centre too, which comes out at −7.22 eV, so neither is given as a value.", "Within 1.5 eV of the Fermi level the density of states, per eV and atom and averaged over about 0.1 eV, is highest (0.79) at +1.35 eV. Unaveraged, it is under 0.002, as in a gap or a very light band, from about −2.33 to −1.48 eV."]}, "run_times": {"this_property": ["Our DFT code, r²SCAN+rVV10 single point with density of states (7 atoms, 8×8×8 k-mesh, 14×14×14 k-mesh for the density of states): 42 s on 16 vCPUs (AMD EPYC)."]}}